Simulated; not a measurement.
{"formula": "RbYO2", "space_group": "R-3m", "property": "phonon spectrum", "method": {"name": "harmonic phonons by finite displacements in r²SCAN", "program": "The DFT code for the forces and phonopy 4.13 for the interpolation, with our own scripts for the force constants and sums", "known_error": "In our tests of r²SCAN on insulators without moments, the highest optical frequency at Γ, without any longitudinal shift, was typically 1.3% from the measured one (91 crystals) and the entropy at 298 K 1.2% (62), with nine in ten within about 6 and 4%, but one soft polar mode was 30% too low."}, "notes": ["The force constants are from frozen waves at 8 distinct wavevectors, on a superlattice that is at least 13 Å across.", "The LO–TO splitting is from Born charges and ε∞ found by perturbation theory with r²SCAN.", "The optical frequencies at Γ are without the shift of the longitudinal modes.", "The sums over the modes are given whether or not the crystal survives to each temperature, and leave out anharmonicity and thermal expansion.", "An instability between the calculated wavevectors could be missed, as could a weak one to a uniform strain.", "The Debye temperature is that of a Debye spectrum with the same mean frequency, and can lie far from the usual one, which rests on the sound waves.", "The dispersion's lines are in the reciprocal axes of the conventional cell, and run from Γ up to the wave that doubles the primitive cell. A point with * is interpolated, which is least sure for the lowest branches, and can make a real mode imaginary. At ζ = 0 the longitudinal modes have their shift for that direction.", "Wavevectors q are in the reciprocal axes of the conventional cell.", "The remaining notes are on the crystal's structure and ground state.", "The gap in r²SCAN is typically 20 to 30% too narrow, by our tests."], "structure": {"cell": {"a": 3.482, "c": 19.517}, "sites": [["Rb", "3a", 0, 0, 0], ["Y", "3b", 0, 0, 0.5], ["O", "6c", 0, 0, 0.2253]], "relaxed_in": "r²SCAN", "starting_structure": "a calculated one from the Materials Project"}, "values": {"has_imaginary_modes": false, "highest_frequency_cm-1": 525, "optical_frequencies_at_gamma_cm-1": [76, 76, 155, 250, 250, 349, 349, 362, 476], "highest_longitudinal_frequency_at_gamma_cm-1": 521, "frequencies_at_zone_boundary_cm-1": {"q = (0, 0, 3/2)": [55, 55, 59, 59, 124, 140, 253, 253, 346, 346, 479, 513], "q = (0, 1/2, 1)": [77, 91, 112, 151, 162, 250, 299, 319, 326, 330, 379, 499], "q = (1/2, 0, 1/2)": [78, 100, 129, 150, 151, 257, 303, 319, 323, 343, 387, 488]}, "dispersion_cm-1": {"(ζ, 0, 0)": {"ζ = 0": [0, 0, 0, 76, 78, 155, 249, 349, 349, 362, 476, 521], "ζ = 3/8*": [75, 89, 122, 143, 157, 240, 291, 306, 331, 361, 383, 503], "ζ = 3/4": [68, 81, 107, 117, 145, 192, 273, 298, 340, 356, 431, 500], "ζ = 9/8*": [59, 68, 81, 93, 114, 148, 259, 318, 338, 343, 472, 499], "ζ = 3/2": [77, 91, 112, 151, 162, 250, 299, 319, 326, 330, 379, 499]}, "(ζ, ζ, 0)": {"ζ = 0": [0, 0, 0, 76, 78, 155, 249, 349, 349, 362, 476, 521], "ζ = 1/6*": [73, 74, 108, 139, 156, 205, 287, 294, 343, 379, 394, 512], "ζ = 1/4": [88, 95, 119, 152, 189, 248, 286, 310, 345, 361, 372, 487], "ζ = 1/3*": [96, 104, 110, 150, 236, 236, 301, 313, 316, 370, 382, 473], "ζ = 1/2": [77, 91, 112, 151, 162, 250, 299, 319, 326, 330, 379, 499]}, "(0, 0, ζ)": {"ζ = 0": [0, 0, 0, 76, 76, 192, 249, 249, 349, 349, 476, 514], "ζ = 3/8*": [17, 17, 36, 75, 75, 187, 250, 250, 349, 349, 477, 514], "ζ = 3/4*": [32, 32, 71, 71, 71, 175, 251, 251, 348, 348, 478, 513], "ζ = 9/8*": [46, 46, 65, 65, 103, 157, 253, 253, 347, 347, 479, 513], "ζ = 3/2": [55, 55, 59, 59, 124, 140, 253, 253, 346, 346, 479, 513]}}, "density_of_states": {"bin_width_cm-1": 40, "percent_of_modes": [0, 8, 19, 13, 4, 3, 6, 14, 14, 8, 2, 2, 7, 0]}, "mean_frequency_cm-1": 248, "mean_frequency_by_element_cm-1": {"Rb": 98, "Y": 189, "O": 351}, "debye_temperature_of_the_mean_frequency_K": 475, "widest_gap_cm-1": 0, "zero_point_energy_meV_per_atom": 46.0, "vibrational_free_energy_meV_per_atom": {"50 K": 46, "100 K": 43, "200 K": 29, "298 K": 6, "600 K": -105, "1000 K": -310}, "vibrational_entropy_J_per_K_mol_atoms": {"50 K": 2.4, "100 K": 8.0, "200 K": 18.5, "298 K": 26.6, "600 K": 42.8, "1000 K": 55.2}, "isochoric_heat_capacity_J_per_K_mol_atoms": {"50 K": 5.1, "100 K": 11.4, "200 K": 18.8, "298 K": 21.7, "600 K": 24.0, "1000 K": 24.6}, "isochoric_specific_heat_at_298_K_J_per_g_K": 0.42, "mean_on_site_force_constant_N_per_m": {"Rb": 53, "Y": 225, "O": 123}, "rms_displacement_along_one_axis_at_298_K_Å": {"Rb": 0.106, "Y": 0.067, "O": 0.081}, "rms_displacement_along_one_axis_at_0_K_Å": {"Rb": 0.047, "Y": 0.035, "O": 0.058}, "rms_displacement_by_axis_at_298_K_Å": {"Rb": {"c": 0.1, "perpendicular to c": 0.108}, "Y": {"c": 0.076, "perpendicular to c": 0.063}, "O": {"c": 0.085, "perpendicular to c": 0.079}}}, "ground_state": {"method": "r²SCAN", "program": "dft", "energy_above_hull_meV_per_atom": 0, "magnetic_order": "none"}, "notes_on_the_results": {"notes": ["The zone's boundary is listed only where a wave doubles the cell. The softest mode there has 79% of its kinetic energy on Y and 21% on O, and moves the atoms mostly perpendicular to c. Y moves furthest.", "The spectrum has no gap wider than 6 cm⁻¹."]}, "run_times": {"this_property": ["r²SCAN single point, 34 runs: from 7 s (4 atoms, 256 k-points) to 32 s (16 atoms, 64 k-points) on 4 vCPUs (AMD EPYC), summing to 12 min.", "r²SCAN DFPT permittivity and Born charges with their ground state (4 atoms, 196 k-points, further k-points of its own for the field's response): 5 s on 4 vCPUs (Intel Xeon 6975P-C).", "phonopy, phonon spectrum and thermal properties from given force constants (4 atoms): 2 s on 4 vCPUs (AMD EPYC).", "phonopy, phonon density of states from given force constants (4 atoms): 2 s on 4 vCPUs (AMD EPYC).", "phonopy, phonon dispersion from given force constants (4 atoms): 2 s on 4 vCPUs (AMD EPYC).", "Together these used 47 vCPU-minutes."]}}